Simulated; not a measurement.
{"formula": "MnAlF5", "space_group": "C2/c", "property": "refractive index and optical absorption", "method": {"name": "r²SCAN+U by independent particles, moved to HSE06's gap, without excitons, local fields, phonons or spin–orbit coupling", "program": "dft", "known_error": "We have no test on magnets, and in our tests on 54 other crystals with direct gaps over 1.2 eV, it missed the refractive index measured below the gap by 3% on average."}, "notes": ["In a magnet one shift for all transitions is crude, and those within an ion's own shell, which colour many such crystals, are missing.", "The onsets share the error of HSE06's gap. We have no test on such salts of divalent manganese, and in our tests on ten ionic halides without moments, to which it gave 4 to 6 eV, HSE06 was 1.1 to 2.6 eV narrower than the measured band gap.", "The remaining notes are on the crystal's structure and ground state.", "In our tests on five chlorides and bromides, the gap in r²SCAN with a U was up to 1.5 eV too narrow. We have tested no fluoride, whose gap may be several eV too narrow.", "r²SCAN+U can choose the wrong magnetic order, or give one to a crystal that really has none."], "caution": "Some of these results are doubtful; see the notes after them.", "values": {"refractive_index_at_long_wavelengths": 1.42, "electronic_permittivity": 2.01, "refractive_index_at_589_nm": 1.42, "birefringence_at_long_wavelengths": 0.006, "birefringence_at_589_nm": 0.007, "abbe_number": 100, "onset_of_direct_absorption_at_1_per_μm_eV": 6.99, "onset_above_band_gap_eV": 0.82, "onset_of_direct_absorption_at_10_per_μm_eV": 8.3, "direct_absorption_at_589_nm_per_μm": 0, "efficiency_of_an_ideal_solar_cell_0.5_μm_thick_by_direct_absorption_percent": 0.0}, "structure": {"cell": {"a": 8.4, "b": 6.174, "c": 7.171, "beta": 115.35}, "sites": [["Mn", "4e", 0, 0.4671, 0.25], ["Al", "4a", 0, 0, 0], ["F", "4e", 0, 0.0544, 0.25], ["F", "8f", 0.015, 0.2905, 0.9776], ["F", "8f", 0.2327, 0.0234, 0.6198]], "relaxed_in": "r²SCAN+U (U = 1.7 eV on Mn)", "starting_structure": "a calculated one from the Open Quantum Materials Database"}, "ground_state": {"method": "r²SCAN+U", "program": "dft", "energy_above_hull_meV_per_atom": 13, "magnetic_order": "antiferromagnetic"}, "notes_on_the_results": {"notes": ["Every transition is moved up by 1.17 eV, which makes the least direct gap 6.20 eV, as in HSE06. The band gap in HSE06 is 6.17 eV, and without phonons nothing is absorbed between the two.", "The transition across r²SCAN+U's least direct gap, at Γ, is forbidden or nearly so: its Kane energy 2|p|²/m is under 0.01 eV. The first transition at that point whose mean Kane energy is 1 eV or more lies 2.77 eV higher.", "Direct absorption that is under 1 per μm, but can still matter in a thick piece, begins at the least direct gap of 6.20 eV.", "Some polarisation reaches 1 per μm at 6.92 eV, but from 7.24 to 7.49 eV none does, and only at 7.59 eV do they all. The first polarisation lies along c and the last at 14° from c, 14° apart. In between, the strongest absorption falls back to 0.68 per μm, at 7.38 eV.", "Up to 13 eV, the mean ε₂, smoothed by 0.1 eV, has peaks of 0.18 at 8.3 eV and 1.3 at 11.8 eV.", "A weaker band lies below the main absorption, and the onset at 1 per μm may be either's."]}, "run_times": {"this_property": ["HSE06 single point with band energies (14 atoms, 32 k-points, bands at 2 k-points, spin-polarised): 27 s on 16 vCPUs (AMD EPYC).", "r²SCAN+U single point with independent-particle optics (14 atoms, 245 k-points, 102 bands, k·p interpolation between the k-points, spin-polarised): 55 s on 16 vCPUs (AMD EPYC).", "r²SCAN+U single point with independent-particle optics (14 atoms, 245 k-points, 1 k-point for the optics, 36 empty bands, spin-polarised): 35 s on 16 vCPUs (AMD EPYC).", "Together these used 31 vCPU-minutes."]}}